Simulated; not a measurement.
{"step": "(CH3)2NNH2* → CH3N(CH2)NH2* + H*", "covered_by": "cod*, 2 in the cell, or 1.3 a nm²", "abbreviations": {"cod": "1,5-cyclooctadiene, C8H12"}, "face": "Ru(0001)", "about": "Part of a network of reactions for the thermal atomic layer deposition of Ru on itself. The slab was cut from the crystal at rev-vdW-DF2's lattice (a = 2.711, c = 4.276 Å), and is 6.4 Å thick, with its lowest 50% of atoms held. In rev-vdW-DF2's tests of this slab with Cl, CO and an adatom, a finer k-mesh than the energies' moved an energy of adsorption by up to 0.01 eV (0.5%), a wider cell (where the site was the same) by 0.01 eV (0.6%), and more held layers by 0.07 eV (3.3%), where the percentages are of those energies' mean size.", "method": "Plane-wave PAW DFT in our DFT code. rev-vdW-DF2 made the structures and vibrations, from starts that learned potentials proposed, and r²SCAN+rVV10, optB88-vdW and RPBE are single points on those structures. optB88-vdW is close kin to rev-vdW-DF2, so their agreement shows little. RPBE has no dispersion, so it binds large fragments too weakly, to the slab and to each other. A star marks what is adsorbed. Energies are electronic, with no zero-point energy unless they say so. PET-MAD ran with D3 dispersion. The slab is Ru100, with its lowest 50 atoms held, in a cell of 1.59 nm² by 25 Å, with a dipole correction. Its k-mesh is 2×2 shifted for structures and 3×3 shifted for energies, which are extrapolated from a Gaussian smearing of 0.2 eV. Each energy had a search for lower electronic states. rev-vdW-DF2's also tested for a magnet, and the other methods have spin only where it found one. In a bond or a structure the slab's atoms are marked (s) and the layer's (l), and z is from the slab's highest atom under the layer alone. Atoms count as bonded within 1.22 times the sum of their covalent radii plus 0.1 Å, and hollows of different stacking aren't told apart. Wavenumbers are with the slab held still, so by the reduced mass the stretch of a bond to one of its atoms is too low, by up to about half where that atom is much the lighter. The layer is held still too, so the stretch of a heavy atom's bond to one of its light atoms can be several times too low. The layer's copies are spectators, and whatever the equation names is added to them. Every structure has that same count, which stay whole on the slab but are arranged anew, and its energy is taken against the layer alone, as its own search arranged it, which needn't be the lowest way. What is added can squeeze the spectators into the rest of a small cell, which can cost more than on a wide face at this coverage. Only a metal atom that is added, bare or in a complex, may bond to spectators, and not if one of its ligands is their like. Any other bond to one counts as another species, and so as another step. Whether such a layer would form, or last at a process's temperature, isn't tested here. Each reactant and product is at its lowest found, in a cell of its own with the whole layer.", "the_layer_alone_in_rev-vdW-DF2": {"copies_by_their_bonds": {"C to 2 Ru (×4); H to 1 Ru (×4)": 1, "C to 1 Ru (×4); H to 1 Ru (×2)": 1}}, "search": "The learned potential PET-MAD began 18 scans and 40 guesses with the bonds half made, tried tops in 112 further arrangements of the spectators, and refined the lowest. DFT tried 3 of its lowest paths, and a lower one may exist. Moves between sites, of the spectators too, are taken to be faster than the step.", "known_errors": ["Against 15 barriers of small molecules on Ru, Rh, Ir and NiAl, derived from measurements (three are those of functionals that match molecular beams, one of them RPBE), the mean absolute error was 0.41 eV (46% of the mean size) in rev-vdW-DF2, 0.50 (55%) in r²SCAN+rVV10, 0.35 (39%) in optB88-vdW and 0.16 (18%) in RPBE. On average rev-vdW-DF2 put the 7 from the gas 0.56 eV (77%) too low, the 5 splittings on the surface 0.29 eV (31%) too low and the 3 recombinations 0.28 eV (22%) too high. In rev-vdW-DF2, 29 differences between them of over 0.2 eV (0.87 on average) were 58% off, and 86% had the right sign. So rev-vdW-DF2 missed our pass mark (0.2 eV and 25%, with differences under 50% off and 85% right in sign). RPBE met it. Trends between faces are barely tested. No measured case had a halogen, a precursor or a large ligand, or was on Mo or a silicide.", "That check is of clean faces. Among spectators only two values were checked, water's binding among O on Ru and CO's barrier to burning among O on Rh (with 0.44 of a layer, against the measured 0.5), and the mean absolute error was 0.18 eV (20% of the mean size) in rev-vdW-DF2, 0.33 (37%) in r²SCAN+rVV10, 0.18 (21%) in optB88-vdW and 0.27 (30%) in RPBE. These are too few for a pass.", "A lower arrangement may exist. A fragment that is no step's reactant has seldom had such a start.", "Of 161 random states and tops on covered faces, a search twice as long from another seed found one lower by over 0.1 eV for 29 (18%), by 1.12 eV at most, and only a higher one for 25. It found one for 1 of the 2 that had none.", "In 14 random cases with no spin in the narrower cells, VASP's r²SCAN+rVV10 gave the saddles' heights over their two ends within 0.008 eV of this program's on average (1.0% of their mean size), and 0.04 eV at worst."], "outcome": "The top is a saddle that was converged on DFT's forces, with a negative curvature along its mode. DFT relaxations from its two sides gave the structures before and after it. Those could stop at 0.05 eV/Å, so either may be a shelf and no true minimum.", "top_above_the_reactants_eV": {"covered": {"rev-vdW-DF2": 0.62, "r²SCAN+rVV10": 0.63, "optB88-vdW": 0.72, "RPBE": 0.74, "range": "0.12 eV, 18% of their mean size (0.10 eV without RPBE)"}, "clean": {"rev-vdW-DF2": 0.55, "r²SCAN+rVV10": 0.54, "optB88-vdW": 0.66, "RPBE": 0.7}}, "top_above_the_free_molecule_eV": {"covered": {"rev-vdW-DF2": -0.8, "r²SCAN+rVV10": -1.0, "optB88-vdW": -0.74, "RPBE": 0.69, "range": "1.69 eV, 209% of their mean size (0.26 eV without RPBE)", "signs": "differ, but only by RPBE's"}, "clean": {"rev-vdW-DF2": -1.26, "r²SCAN+rVV10": -1.52, "optB88-vdW": -1.15, "RPBE": 0.21}}, "rise_of_the_top_from_the_clean_face_eV": {"rev-vdW-DF2": 0.46, "r²SCAN+rVV10": 0.52, "optB88-vdW": 0.4, "RPBE": 0.48, "range": "0.12 eV, 26% of their mean size (0.12 eV without RPBE)", "signs": "agree"}, "rates": {"about": "By transition-state theory, at kT/h over the highest in free energy of the top and the two sides, with no tunnelling, diffusion or count of equivalent paths. Where two fragments meet, a constant is per site, and is to be multiplied by both coverages. The adsorbate's atoms vibrate harmonically on a rigid slab, with imaginary modes and those under 50 cm⁻¹ raised to that, which understates the entropy of what is loosely bound. They leave out the layer's own vibrations and the entropy of its arrangements. The products apart have no energy here, so no rise to them is counted.", "°C": [200, 300, 400], "forward": {"rev-vdW-DF2_zero_point_change_to_the_top_eV": -0.16, "rev-vdW-DF2_prefactor_over_the_top_at_300_°C_per_s": "2.8e+12", "log10_rate_constant_per_s": {"rev-vdW-DF2": [7.5, 8.4, 9.1], "r²SCAN+rVV10": [7.4, 8.3, 9.0], "optB88-vdW": [6.5, 7.6, 8.3], "RPBE": [6.2, 7.3, 8.1], "range": [1.3, 1.1, 1.0], "range_without_RPBE": [1.0, 0.8, 0.8]}}, "from_the_gas": {"about": "Of an ideal gas that is trapped at every collision, and then either leaves or takes this step, on 15 sites a nm². It assumes a free way to where the path begins, which may be a ready hole in the layer, so the real chance may be orders of magnitude lower.", "collisions_per_site_and_s_at_10_Pa": [10000.0, 9500.0, 8700.0], "log10_chance_per_collision_if_the_way_in_is_free": {"rev-vdW-DF2": [0.0, 0.0, 0.0], "r²SCAN+rVV10": [0.0, 0.0, 0.0], "optB88-vdW": [0.0, 0.0, 0.0], "RPBE": [-11.9, -10.7, -9.8], "range": [11.9, 10.7, 9.8], "range_without_RPBE": [0.0, 0.0, 0.0]}}}, "in_rev-vdW-DF2": {"apart": {"(CH3)2NNH2*": "N to 1 Ru (×2)", "H*": "H to 3 Ru"}, "along_the_path": {"before": {"eV_against_the_top_on_the_structures_mesh": -0.59, "parting_C1–H3_Å": 1.1, "bonded": "N to 1 Ru (×2)"}, "top": {"eV_against_the_top_on_the_structures_mesh": 0.0, "parting_C1–H3_Å": 1.45, "bonded": "C to 1 Ru; H to 1 Ru; N to 1 Ru (×2)"}, "after": {"eV_against_the_top_on_the_structures_mesh": -0.99, "parting_C1–H3_Å": 2.72, "bonded": "C to 1 Ru; H to 3 Ru; N to 1 Ru (×2)"}}, "at_the_top": {"bonds_to_the_slab_Å": {"C1–Ru(s)": [2.28], "H3–Ru(s)": [1.68], "N5–Ru(s)": [2.27], "N10–Ru(s)": [2.2]}, "own_bonds_Å": {"C1–N5": 1.48, "N5–C6": 1.48, "N5–N10": 1.46}, "bader_charge_e": -0.05, "bader_charges_e": {"C1": 0.14, "N5": -0.64, "C6": 0.28, "N10": -0.68}, "work_function_eV": {"the_layer_alone": 3.68, "with_it": 3.1}, "wavenumbers_cm-1": "954i 112 129 133 211 264 298 320 345 439 485 565 593 776 781 922 1005 1023 1097 1114 1179 1193 1273 1375 1398 1414 1431 1531 1878 2807 2887 2972 2990 3026 3174 3270", "to_the_nearest_spectators_Å": ["H12–H(l) 3.01", "H9–H(l) 3.19"], "structure_Å": "C1 0.00 0.00 1.76; H2 -0.08 -0.60 2.70; H3 -0.07 -1.28 1.09; H4 0.91 0.61 1.84; N5 -1.17 0.90 1.67; C6 -1.24 1.85 2.80; H7 -1.27 1.30 3.77; H8 -0.36 2.50 2.75; H9 -2.14 2.47 2.68; N10 -2.34 0.03 1.63; H11 -2.29 -0.69 2.38; H12 -3.18 0.61 1.77; Ru(s) 0.24 -0.61 -0.42; Ru(s) -1.14 1.72 -0.44; Ru(s) -2.52 -0.62 -0.47; H(l) -5.56 -1.22 1.62; H(l) -5.20 3.24 2.16"}}, "notes": ["Some of the clean face's values are from a cell of another width."], "doubts": ["The barrier to getting through the layer from the gas has no estimate here, and may be what limits this step."], "run_times": ["a search for a fragment's layers with the learned potential PET-MAD (260 atoms): 7,534 s on 16 vCPUs (AMD EPYC).", "anneals by molecular dynamics, and relaxations with a learned potential, and not DFT (140 atoms): 61 s on one shared H100.", "relaxations with a learned potential, and not DFT (140 atoms): 1 s on one shared H100.", "rev-vdW-DF2 relaxation of a slab in our DFT code, 4 runs (140 atoms): 224 to 499 s each on 16 vCPUs (AMD EPYC).", "rev-vdW-DF2 single point on a slab in our DFT code, with a search for lower electronic states, 3 runs (140 to 152 atoms): 154 to 1,228 s each on 16 vCPUs (AMD EPYC, Intel Xeon).", "a search for a fragment's poses with the learned potential PET-MAD (112 atoms): 613 s on 16 vCPUs (AMD EPYC).", "a search for a step's saddles with the learned potential PET-MAD, 2 runs (112 to 152 atoms): 1,341 to 1,885 s each on 16 vCPUs (AMD EPYC, Intel Xeon).", "a search for a fragment's poses among spectators with the learned potential PET-MAD (152 atoms): 423 s on 16 vCPUs (Intel Xeon).", "rev-vdW-DF2 search for a saddle and its ends in our DFT code, with the learned potential PET-MAD choosing the steps (152 atoms): 1,596 s on 16 vCPUs (AMD EPYC).", "r²SCAN+rVV10 single point on a slab in our DFT code, with a search for lower electronic states, 2 runs (140 to 152 atoms): 619 to 949 s each on 16 vCPUs (AMD EPYC, Intel Xeon).", "optB88-vdW single point on a slab in our DFT code, with a search for lower electronic states, 2 runs (140 to 152 atoms): 165 to 259 s each on 16 vCPUs (AMD EPYC, Intel Xeon).", "RPBE single point on a slab in our DFT code, with a search for lower electronic states, 2 runs (140 to 152 atoms): 106 to 110 s each on 16 vCPUs (AMD EPYC, Intel Xeon).", "rev-vdW-DF2 force constants of an adsorbate by finite differences in our DFT code, 2 runs (152 atoms): 1,287 to 3,674 s each on 16 vCPUs (AMD EPYC, Intel Xeon)."]}